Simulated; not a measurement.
{"material": "amorphous Si₆₉Sr₃₁ oxide", "family": "silicate glasses and oxynitrides", "design": {"base": "Si", "second": "Sr", "second_percent": 31, "third": null, "third_percent": 0, "fourth": null, "fourth_percent": 0, "nitrogen": 0}, "nominal_atomic_percent": {"O": 62.83, "Si": 25.65, "Sr": 11.52}, "method": "One cell of this glass, which learned potentials quenched from the melt and DFT then relaxed. One cell's values scatter about the glass's. Springs kept the hot anions from pairing. So fast a quench leaves more disorder than a real glass has, and the composition may really crystallise or unmix. VASP then calculated the cells in r²SCAN+rVV10 at one k-point, without spin. A cell counts as relaxed if no force is over 0.15 eV/Å. A learned potential proposes how the ions follow a strain or a field, and directions in which it slides are pinned. That can leave one cell's modulus a fifth too high. The moduli are Voigt's averages, an upper bound. Neighbours are counted within 1.32 times the cation's usual distance to its three nearest anions, and their means are over the cations. The mean bond length averages each kind of bond's median. The formation energy is from the elements' crystals and molecules, whose runs had their own cutoff and k-meshes, with no correction. The electrons' responses are plain r²SCAN's. The spectrum is of independent electrons on a finer mesh, with the empty bands raised by HSE06's shift. Tauc's line is fitted where α is 30,000 to 200,000 per cm, and no gap is given where it ends well below the cells' lowest transitions. The index is at 633 nm, from ε∞ in a finite field, with that spectrum's dispersion.", "check_against_measurements": {"summary": "Against measurements on dense films and bulk glasses of oxides and oxynitrides, this method's mean error, and its root-mean-square error in a change, were: density 1% low and 5% (45 cases); Young's modulus 18% low and 21% (29 cases); index 1% high and 3% (34 cases); dielectric constant κ 3% low and 37% (76 cases); Tauc gap 13% low and 23% (31 cases, and 1 with no value). Over amorphous materials of all sorts, they were 1% high and 2% for 50 bond lengths, and 1% high and 13% for 53 coordination numbers. No formation energy or thermal conductivity was compared.", "properties": {"density": {"bar": "met", "least_change_taken_as_resolved": "12%"}, "Young's modulus": {"bar": "missed, with an error in a change of 21% (23% among films), against a bar of 11% and 64% for predicting no change", "least_change_taken_as_resolved": "26%"}, "refractive index": {"bar": "missed, with an error in a change of 4.1% among films, against a bar of 3.5% and 19% for predicting no change", "least_change_taken_as_resolved": "7%"}, "dielectric constant κ": {"bar": "missed, with an error in a change of 37% (45% among films), against a bar of 15% and 90% for predicting no change", "least_change_taken_as_resolved": "57%"}, "Tauc gap": {"bar": "missed, with an error in a change of 23%, against a bar of 9% and 39% for predicting no change", "least_change_taken_as_resolved": "26%"}, "mean bond length": {"bar": "missed, with an error in a change of 2.7% among films, against a bar of 2% and 22% for predicting no change", "least_change_taken_as_resolved": "4%"}, "mean coordination number": {"bar": "missed, with an error in a change of 13% (15% among films), against a bar of 10% and 69% for predicting no change", "least_change_taken_as_resolved": "17%"}}}, "atoms_in_the_cell": {"O": 64, "Si": 26, "Sr": 12}, "density_g_per_cm3": 3.104, "youngs_modulus_gpa": 63.048, "mean_coordination": 4.842, "mean_bond_length_angstrom": 2.052, "formation_energy_ev_per_atom": -3.113, "static_dielectric_constant": 6.886, "refractive_index": 1.578, "tauc_gap_ev": 6.097, "bulk_modulus_gpa": 49.02, "shear_modulus_gpa": 24.52, "electronic_dielectric_constant": 2.455, "hse06_gap_between_levels_at_gamma_ev": 5.141, "failures": [], "structure_from_the_learned_potential": {"cubic_cell_side_angstrom": 11.482, "positions_angstrom": {"O": [[6.498, 3.686, 6.422], [3.94, 5.341, 7.55], [8.517, 7.573, 5.169], [4.436, 11.183, 8.839], [7.385, 10.098, 10.134], [11.432, 8.418, 1.138], [0.734, 1.977, 1.617], [6.075, 11.235, 6.789], [0.671, 10.546, 6.051], [7.23, 6.605, 3.143], [2.086, 10.207, 9.813], [2.201, 3.749, 2.979], [6.477, 1.396, 8.754], [10.081, 3.745, 10.818], [9.001, 2.772, 6.382], [11.438, 2.494, 7.189], [7.684, 2.608, 4.278], [8.336, 4.997, 4.998], [2.967, 1.028, 10.538], [4.336, 1.877, 7.335], [9.056, 8.95, 0.437], [11.297, 8.925, 4.036], [6.772, 4.139, 2.342], [10.548, 6.711, 6.72], [9.841, 9.272, 6.61], [1.683, 7.421, 2.803], [7.48, 3.616, 9.809], [2.36, 9.143, 4.585], [2.206, 2.762, 6.064], [9.466, 2.13, 8.889], [9.318, 4.924, 8.568], [6.477, 8.458, 0.621], [5.623, 7.351, 9.751], [4.007, 7.596, 0.382], [2.537, 5.569, 9.891], [4.726, 1.765, 4.455], [1.253, 5.564, 7.684], [9.148, 2.791, 2.057], [0.831, 5.882, 0.776], [4.721, 5.831, 2.87], [2.949, 11.48, 5.409], [5.136, 2.677, 10.623], [8.159, 7.55, 7.744], [6.094, 5.97, 0.635], [7.404, 1.43, 11.235], [11.185, 10.419, 10.95], [7.336, 10.725, 1.265], [5.047, 0.523, 0.587], [10.667, 6.454, 2.74], [9.913, 0.369, 6.8], [6.104, 6.398, 5.633], [2.638, 0.95, 2.996], [4.706, 10.742, 3.559], [0.03, 2.157, 4.52], [3.36, 2.608, 1.04], [10.28, 10.763, 1.87], [2.112, 0.786, 8.087], [0.566, 8.134, 9.65], [11.274, 10.466, 8.496], [0.234, 4.551, 5.494], [6.804, 1.522, 2.28], [2.474, 3.323, 8.577], [1.261, 6.937, 5.372], [2.865, 9.361, 7.232]], "Si": [[2.672, 4.941, 8.42], [1.137, 8.088, 4.233], [0.583, 2.957, 5.753], [7.701, 2.853, 2.661], [2.297, 10.099, 5.974], [5.344, 0.693, 7.831], [2.894, 0.012, 9.279], [6.628, 2.285, 10.069], [7.434, 6.361, 4.805], [2.18, 2.35, 2.215], [5.517, 7.341, 11.359], [9.152, 3.686, 9.522], [0.507, 9.699, 9.705], [0.378, 6.985, 1.816], [2.747, 2.166, 7.492], [4.108, 1.699, 11.434], [10.815, 10.501, 6.975], [7.559, 9.559, 0.101], [9.284, 7.731, 6.655], [9.933, 1.916, 7.349], [10.512, 9.679, 0.736], [6.621, 0.645, 0.952], [6.179, 5.642, 2.245], [7.835, 3.557, 5.611], [0.429, 5.941, 6.331], [3.816, 0.512, 4.088]], "Sr": [[6.524, 9.21, 8.217], [11.114, 4.033, 2.843], [11.336, 5.818, 9.942], [6.676, 0.371, 4.583], [4.4, 4.226, 5.151], [10.273, 1.532, 0.253], [4.153, 8.451, 2.772], [6.613, 5.54, 8.077], [0.353, 11.481, 3.574], [9.251, 8.32, 3.007], [3.076, 7.878, 9.231], [3.126, 5.222, 0.917]]}}, "structure_relaxed_by_dft": {"cubic_cell_side_angstrom": 11.449, "positions_angstrom": {"O": [[6.432, 3.671, 6.368], [3.935, 5.291, 7.502], [8.5, 7.538, 5.113], [4.453, 11.179, 8.825], [7.342, 10.082, 10.055], [11.411, 8.403, 1.145], [0.737, 2.003, 1.634], [6.06, 11.226, 6.759], [0.658, 10.52, 6.052], [7.227, 6.551, 3.098], [2.109, 10.176, 9.792], [2.226, 3.738, 3.038], [6.477, 1.451, 8.706], [10.051, 3.791, 10.829], [8.939, 2.775, 6.43], [11.391, 2.497, 7.205], [7.707, 2.566, 4.273], [8.306, 4.968, 4.983], [2.952, 1.049, 10.5], [4.309, 1.891, 7.317], [9.077, 8.951, 0.351], [11.23, 8.884, 4.031], [6.708, 4.084, 2.364], [10.511, 6.728, 6.711], [9.754, 9.277, 6.55], [1.683, 7.411, 2.803], [7.464, 3.655, 9.801], [2.337, 9.126, 4.591], [2.173, 2.756, 6.039], [9.441, 2.133, 8.931], [9.338, 4.909, 8.52], [6.551, 8.363, 0.58], [5.595, 7.313, 9.699], [4.025, 7.591, 0.389], [2.563, 5.552, 9.867], [4.743, 1.754, 4.434], [1.252, 5.564, 7.673], [9.121, 2.81, 2.029], [0.86, 5.856, 0.772], [4.698, 5.816, 2.849], [2.939, 0.013, 5.405], [5.12, 2.692, 10.599], [8.087, 7.522, 7.686], [6.064, 5.895, 0.603], [7.385, 1.434, 11.2], [11.224, 10.43, 10.946], [7.314, 10.657, 1.23], [5.03, 0.516, 0.58], [10.641, 6.421, 2.717], [9.865, 0.378, 6.835], [6.064, 6.396, 5.572], [2.638, 0.935, 2.997], [4.708, 10.685, 3.566], [11.43, 2.139, 4.528], [3.357, 2.609, 1.058], [10.232, 10.742, 1.879], [2.094, 0.771, 8.054], [0.597, 8.099, 9.679], [11.223, 10.376, 8.483], [0.192, 4.539, 5.502], [6.809, 1.478, 2.28], [2.43, 3.311, 8.56], [1.255, 6.901, 5.351], [2.875, 9.357, 7.239]], "Si": [[2.669, 4.922, 8.392], [1.119, 8.069, 4.233], [0.549, 2.946, 5.754], [7.681, 2.824, 2.658], [2.289, 10.085, 5.978], [5.342, 0.729, 7.803], [2.902, 0.019, 9.246], [6.618, 2.312, 10.043], [7.41, 6.331, 4.765], [2.189, 2.35, 2.244], [5.525, 7.296, 11.31], [9.133, 3.711, 9.522], [0.533, 9.668, 9.698], [0.397, 6.963, 1.807], [2.719, 2.163, 7.466], [4.096, 1.704, 11.407], [10.759, 10.469, 6.965], [7.561, 9.52, 0.042], [9.23, 7.723, 6.614], [9.886, 1.921, 7.382], [10.509, 9.676, 0.734], [6.609, 0.62, 0.94], [6.153, 5.598, 2.221], [7.796, 3.529, 5.601], [0.41, 5.932, 6.328], [3.822, 0.5, 4.086]], "Sr": [[6.449, 9.19, 8.146], [11.077, 4.021, 2.847], [11.336, 5.792, 9.93], [6.689, 0.343, 4.572], [4.341, 4.195, 5.073], [10.267, 1.553, 0.237], [4.12, 8.409, 2.789], [6.537, 5.521, 8.023], [0.349, 11.441, 3.577], [9.212, 8.249, 2.927], [3.084, 7.854, 9.235], [3.137, 5.198, 0.885]]}}, "run_times": ["melt and quench on the learned potential PET-MAD-S 1.6 (with VASP's single points, to correct its pressure), 6 runs (100 to 102 atoms): 5,962 to 6,196 s each on 4 vCPUs (AMD EPYC).", "r²SCAN+rVV10 relaxation in VASP, 6 runs (100 to 102 atoms): 303 to 1,283 s each on 16 vCPUs (AMD EPYC, Intel Xeon).", "r²SCAN response to a field in VASP, 4 runs (100 to 102 atoms): 1,185 to 3,028 s each on 16 vCPUs (AMD EPYC, Intel Xeon).", "r²SCAN+rVV10 force constants in VASP, 4 runs (100 to 102 atoms): 471 to 760 s each on 16 vCPUs (AMD EPYC).", "r²SCAN+rVV10 elastic constants in VASP, 6 runs (100 to 102 atoms): 762 to 1,230 s each on 16 vCPUs (AMD EPYC, Intel Xeon).", "HSE06 levels in VASP, 4 runs (100 to 102 atoms): 155 to 210 s each on 16 vCPUs (AMD EPYC).", "r²SCAN optical spectrum in VASP, 4 runs (100 to 102 atoms): 472 to 1,194 s each on 16 vCPUs (AMD EPYC, Intel Xeon).", "r²SCAN response to a field in VASP (again, by damped steps, as the Born charges had missed their sum rule), 3 runs (100 to 102 atoms): 1,812 to 3,023 s each on 16 vCPUs (AMD EPYC)."]}